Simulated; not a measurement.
{"title": "Surface group's replacement, on hydroxylated wurtzite ZnO(0001), with 5.6 bridging OH per nm²: phenol replaces a surface OH with OPh, releasing H₂O", "sort": "surface group's replacement", "process": "Steps of this sort occur in a surface's treatment before or during atomic layer deposition. These molecules and this surface are one of many combinations that were calculated for comparison, and need not be a working process.", "equation": "OH* + phenol → OPh* + H₂O", "notation": "A star marks what is bound to the surface.", "surface": "hydroxylated wurtzite ZnO(0001), with 5.6 bridging OH per nm²", "molecules": ["phenol", "H₂O, water"], "series": [{"series": "on several surfaces: phenol replaces a surface OH with OPh, releasing H₂O", "what_changes": "the surface", "here": "hydroxylated wurtzite ZnO(0001), with 5.6 bridging OH per nm²"}, {"series": "on hydroxylated wurtzite ZnO(0001), with 5.6 bridging OH per nm²: HY replaces a surface OH with Y, releasing H₂O", "what_changes": "the molecule HY", "here": "phenol"}], "method": {"slab": "The slab was cut from the bulk crystal, with 4 bilayers, of which the lowest 2 are held. It has one OH for every two top Zn, at places that were sought with the learned potential PET-MAD and ranked in r²SCAN+rVV10. Its back has H on half of the O, which fills its bands. The cell has r²SCAN+rVV10's own lattice constants. The slab is undoped, so the field of the crystal's spontaneous polarisation isn't screened by carriers. For this record DFT relaxed all but the 54 held atoms of the slab's 114 (Zn₄₈H₁₂O₅₄), in a periodic cell of 11.17 by 11.17 Å at 120° (1.08 nm²) that is 30 Å high.", "dft": "Plane-wave PAW DFT in our DFT code, with a cutoff of 540 eV (around which the plane waves fade out), the Γ point alone, Gaussian smearing of 0.01 eV and a dipole correction. Each gas is one molecule in a box, at the same cutoff. Structures were converged on r²SCAN+rVV10's own forces, to 0.03 eV/Å unless a doubt says otherwise, by our optimiser, in which a learned potential only chooses the next point. Each energy is then a single point with a search for lower electronic states, magnetic ones included. The values in HSE06-D3(BJ), rev-vdW-DF2, RPBE and ωB97M-V are such single points on r²SCAN+rVV10's structures, and not those methods' own minima or saddles. RPBE has no dispersion term, so can put a state that dispersion binds, as it does a large adsorbed molecule, far too high.", "search": "Paths were searched with the potential PET-MAD (PET-MAD-S 1.6, learned from r²SCAN without spin), with D3(BJ) added. From 6 choices of reacting atoms it relaxed 209 poses with the bonds half made, tried to climb from 32 of them to saddles, and drove the bonds from 20 other starts, and found 13 paths, repeats included. The choices were of these sorts: in place of an OH bonded to three Zn, with the molecule's hydrogen going straight to the OH; in place of an OH bonded to three Zn, with the molecule's proton passed on by an OH bonded to three Zn. A second learned potential made 166 further searches for saddles and relaxed 200 poses of the adsorbed gas. One of the lowest paths was then tried in DFT. A lower path, or another reaction altogether, may exist. Any barrier between the gas and the path's start wasn't searched for in DFT.", "zero_point_terms": "They are harmonic, from the vibrations of 18 atoms at and around the reacting bonds, with all the others held. Each is for r²SCAN+rVV10's own states, and needn't suit a method whose value is between others. None is given for a value whose free molecule isn't wholly among those atoms."}, "known_errors": ["This sort of step hasn't been checked against measurements. Where 17 of our saddles' energies from the gas were set against experiments, mostly for small molecules on silicon and metals, r²SCAN+rVV10 was off by 0.38 eV on average (70% of their mean size), and too low in 16. On the same structures the error was 0.30 eV (55%) in rev-vdW-DF2, 0.28 eV (51%) in RPBE.", "In 97 random steps of this kind, searched with one potential, a second search with twice the tries found a path more than 0.1 eV lower, or one with no barrier, in 16, where barriers averaged 0.9 eV. Three slower ones hadn't ended, and neither search can find a mechanism that wasn't among its routes.", "On our structures, mostly of non-metals, VASP's single points repeated 133 of r²SCAN+rVV10's barriers to 0.008 eV on average (1% of their mean size), and 159 reaction energies to 0.012 eV (1%). A finer k-mesh moved such values by under 0.01 eV on average (under 1%), and by 0.17 eV at most.", "Energies are electronic ones, extrapolated to no smearing, with no zero-point, thermal or entropy terms and no spin–orbit coupling. They hold for this slab and coverage, and the slab's size wasn't varied for this case."], "doubts": ["Some of these results are doubtful; see the notes after them."], "reacting_bonds": {"site_and_mechanism": "in place of an OH bonded to three Zn, with the molecule's hydrogen going straight to the OH", "bonds_to_form": ["H122–O106", "Zn92–O115"], "bonds_to_break": ["O115–H122"], "bonds_free_to_break_or_stay": ["Zn92–O106", "Zn94–O106", "Zn102–O106"]}, "outcome": "No barrier was found along this path. DFT followed it downhill to the reacted state. It starts 0.21 eV below the reactants apart, with the gas's nearest atom 2.6 Å from one of the surface's. The gas can also stay whole, as the adsorbed complex, and the barrier from that is unknown. The path's largest rise is from the path's end to the products apart.", "values": [{"quantity": "barrier from the path's start to its end"}, {"quantity": "largest rise"}, {"quantity": "adsorption energy", "definition": "The energy of the adsorbed complex less that of the reactants apart. It's negative where the gas binds. The value includes a change of the surface's own, in which Zn102–O106 parted. Only places near the reacting sites were searched.", "eV": {"r²SCAN+rVV10": -1.05, "HSE06-D3(BJ)": -1.09, "rev-vdW-DF2": -0.88, "RPBE": 0.0, "ωB97M-V": -0.98}, "agreement": "The slab's 4 methods with dispersion agree on the sign, and span 0.21 eV, or 20% of r²SCAN+rVV10's value."}, {"quantity": "reaction energy"}, {"quantity": "reaction energy to the lowest product found"}, {"quantity": "reaction energy before anything leaves"}, {"quantity": "desorption energy of what leaves"}], "states": {"about": "All of these are r²SCAN+rVV10's, unless a key names another method. An atom's number is its place in the cell, and a bonded neighbour is any atom within about 1.3 times the sum of the covalent radii, which at a saddle can be a mere contact. Energies count from the surface before the step, with any arriving gas far away. Stiff vibrations are the harmonic ones above 1300 cm⁻¹, of the atoms around the reacting bonds alone. A slab's gap and edges are those of the whole thin slab at its k-points, surface states and underside included, so they aren't the material's own. Where a molecule has no bound empty level, its LUMO is a state of its box. The dipole is the whole cell's, and is positive where its positive end is on top.", "in_order": [{"state": "the surface before the step", "is": "a minimum", "lengths_Å": {"Zn92–O106": 2.2, "Zn94–O106": 2.21, "Zn102–O106": 2.09}, "stiff_vibrations_per_cm": [3829, 3830, 3830], "bonded_neighbours_Å": {"Zn92": "O85 1.98, O83 2.05, O80 2.06, O106 2.20, O103 2.20", "Zn94": "O90 1.98, O80 2.05, O82 2.05, O105 2.20, O106 2.21", "Zn102": "O85 1.94, O90 1.94, O84 1.95, O106 2.09", "O106": "H112 0.96, Zn102 2.09, Zn92 2.20, Zn94 2.21"}, "bader_charges_e": {"Zn92": 1.34, "Zn94": 1.34, "Zn102": 1.29, "O106": -1.25}, "gap_eV": {"r²SCAN+rVV10": 1.57, "HSE06-D3(BJ)": 2.86}, "band_edges_from_the_vacuum_eV": {"r²SCAN+rVV10": {"highest_filled": -4.23, "lowest_empty": -2.67}, "HSE06-D3(BJ)": {"highest_filled": -4.99, "lowest_empty": -2.13}}, "dipole_e_Å": 0.35}, {"state": "the arriving gas", "is": "a molecule of C₆H₆O", "lengths_Å": {"O115–H122": 0.96}, "stiff_vibrations_per_cm": [1321, 1420, 3810], "bonded_neighbours_Å": {"O115": "H122 0.96, C116 1.36", "H122": "O115 0.96"}, "bader_charges_e": {"O115": -1.15, "H122": 0.58}, "homo_lumo_gap_eV": {"r²SCAN+rVV10": 4.66, "HSE06-D3(BJ)": 5.45}}, {"state": "the adsorbed complex", "is": "a minimum off the path, the lowest that was found with the gas whole, which may lie at another site", "energy_eV": -1.05, "lengths_Å": {"O115–H122": 1.02, "H122–O106": 1.55, "H127–Zn92": 2.54}, "stiff_vibrations_per_cm": [1352, 1523, 2675, 3804, 3823, 3829], "bonded_neighbours_Å": {"Zn92": "O85 1.98, O83 2.01, O80 2.02, O106 2.08", "O106": "H112 0.96, Zn92 2.08, Zn94 2.16", "O115": "H122 1.02, C116 1.34", "H122": "O115 1.02", "H127": "C121 1.08"}, "bader_charges_e": {"Zn92": 1.33, "O106": -1.24, "O115": -1.24, "H122": 0.64, "H127": 0.06, "sum over the atoms from the gas": -0.06}, "gap_eV": {"r²SCAN+rVV10": 1.61, "HSE06-D3(BJ)": 2.92}, "dipole_e_Å": -0.11}, {"state": "the path's start", "is": "no minimum, but the point from which DFT's free relaxation began, as the potential's search placed it", "energy_eV": -0.21, "lengths_Å": {"H122–O106": 3.09, "Zn92–O115": 4.48, "O115–H122": 0.96, "Zn92–O106": 2.22, "Zn94–O106": 2.23, "Zn102–O106": 2.11}}, {"state": "the path's end", "is": "a minimum", "energy_eV": -1.86, "lengths_Å": {"H122–O106": 1.0, "Zn92–O115": 1.99, "O115–H122": 1.67, "Zn92–O106": 3.55, "Zn94–O106": 3.35, "Zn102–O106": 2.05}, "stiff_vibrations_per_cm": [1347, 1699, 3093, 3188, 3660, 3807], "bonded_neighbours_Å": {"Zn92": "O85 1.96, O83 1.97, O115 1.99, O80 2.01", "Zn94": "O90 1.95, O82 1.97, O80 1.99, O105 2.13", "Zn102": "O84 1.92, O85 1.94, O90 1.96, O106 2.05", "O106": "H112 0.99, H122 1.00, Zn102 2.05", "O115": "C116 1.33, Zn92 1.99", "H122": "O106 1.00"}, "bader_charges_e": {"Zn92": 1.31, "Zn94": 1.31, "Zn102": 1.3, "O106": -1.26, "O115": -1.27, "H122": 0.64}, "gap_eV": {"r²SCAN+rVV10": 1.63, "HSE06-D3(BJ)": 2.64}, "dipole_e_Å": -0.35, "other_bonds_since_the_reactants": "Zn91–O105 and Zn92–O103 parted"}, {"state": "the surface after the step", "is": "a minimum", "lengths_Å": {"Zn92–O115": 1.95}, "stiff_vibrations_per_cm": [1372, 3631, 3829], "bonded_neighbours_Å": {"Zn92": "O115 1.95, O85 1.97, O83 1.98, O80 2.02", "Zn94": "O90 1.97, O82 1.98, O80 1.98, O105 2.11", "Zn102": "O84 1.88, O85 1.88, O90 1.90", "O115": "C116 1.32, Zn92 1.95"}, "bader_charges_e": {"Zn92": 1.32, "Zn94": 1.31, "Zn102": 1.25, "O115": -1.27}, "gap_eV": {"r²SCAN+rVV10": 1.37, "HSE06-D3(BJ)": 2.3}, "band_edges_from_the_vacuum_eV": {"r²SCAN+rVV10": {"highest_filled": -5.2, "lowest_empty": -3.83}, "HSE06-D3(BJ)": {"highest_filled": -5.65, "lowest_empty": -3.35}}, "dipole_e_Å": -0.38, "other_bonds_since_the_reactants": "Zn92–O103 parted"}, {"state": "the leaving gas", "is": "a molecule of H₂O", "lengths_Å": {"H122–O106": 0.96}, "stiff_vibrations_per_cm": [1641, 3810, 3913], "bonded_neighbours_Å": {"O106": "H112 0.96, H122 0.96", "H122": "O106 0.96"}, "bader_charges_e": {"O106": -1.13, "H122": 0.57}, "homo_lumo_gap_eV": {"r²SCAN+rVV10": 7.22, "HSE06-D3(BJ)": 7.97}}]}, "structures": {"about": "Positions in Å of the reacting groups and the atoms that hold them, with the vacuum along +z. The slab is periodic in its plane, so two bonded atoms may be printed a cell apart. The minima and saddles are r²SCAN+rVV10's.", "the path's start": "O80 1.79 6.41 14.98; O82 1.80 3.19 14.97; O83 1.80 9.64 14.96; O84 -3.79 6.42 14.97; O85 -1.05 8.03 14.61; O90 -1.05 4.80 14.61; Zn92 0.68 8.04 15.58; Zn94 0.68 4.79 15.57; Zn102 -1.86 6.42 15.31; O103 -0.30 9.64 16.70; O105 -0.30 3.19 16.70; O106 -0.31 6.42 16.73; H112 -0.54 6.44 17.66; O115 1.78 7.31 19.86; C116 2.57 6.71 20.79; C117 2.89 7.44 21.93; C118 3.69 6.87 22.91; C119 4.17 5.58 22.77; C120 3.85 4.85 21.63; C121 3.05 5.41 20.64; H122 1.63 6.70 19.13; H123 2.51 8.45 22.03; H124 3.93 7.45 23.80; H125 4.79 5.14 23.54; H126 4.22 3.84 21.51; H127 2.80 4.84 19.75", "the path's end": "O80 1.78 6.31 14.94; O82 1.78 3.08 14.97; O83 1.80 9.72 14.97; O84 -3.87 6.40 14.87; O85 -0.97 8.03 14.75; O90 -1.05 4.92 14.59; Zn92 0.87 8.04 15.43; Zn94 0.72 4.69 15.38; Zn102 -2.00 6.48 15.30; O103 -0.56 10.16 16.89; O105 -0.55 3.81 16.85; O106 -1.56 6.24 17.29; H112 -1.24 5.30 17.33; O115 0.68 7.66 17.37; C116 1.76 7.33 18.07; C117 2.64 8.31 18.56; C118 3.74 7.96 19.33; C119 4.02 6.62 19.62; C120 3.17 5.64 19.11; C121 2.06 5.98 18.35; H122 -0.73 6.78 17.45; H123 2.41 9.35 18.35; H124 4.38 8.74 19.73; H125 4.87 6.36 20.23; H126 3.36 4.59 19.33; H127 1.38 5.21 17.99"}, "notes_on_the_results": {"doubts": ["The old group bridged, but at the path's end O115 has no bond to Zn94 and Zn102. "]}, "run_times": ["search for the step's paths with the learned potential PET-MAD and D3(BJ) (127 atoms): 5,517 s on 16 vCPUs (AMD EPYC).", "first guesses at the step's saddles with the learned potential PET-MAD and D3(BJ) (127 atoms): 397 s on 16 vCPUs (AMD EPYC).", "searches for saddles and their ends with a learned potential, and not DFT, 3 runs (127 atoms): 12 to 340 s each on one shared H100.", "turning groups about their bonds, with no energies: 3 s on 4 vCPUs (Intel Xeon).", "relaxations with a learned potential, and not DFT, 2 runs (124 to 127 atoms): 39 to 41 s each on one shared H100.", "checks of the proposed structures with the learned potential PET-MAD and D3(BJ), 2 runs (127 atoms): 43 to 451 s each on 8 vCPUs (AMD EPYC, Intel Xeon).", "r²SCAN+rVV10 relaxation in our DFT code, with the learned potential PET-MAD choosing the steps, 10 runs (114 to 127 atoms): 40 to 281 s each on 16 vCPUs (AMD EPYC, Intel Xeon).", "r²SCAN+rVV10 single point in our DFT code, with a search for lower electronic states, 12 runs (114 to 127 atoms): 77 to 220 s each on 16 vCPUs (AMD EPYC, Intel Xeon).", "r²SCAN+rVV10 relaxation of a molecule in our DFT code, with the learned potential PET-MAD choosing the steps, 2 runs (3 to 13 atoms): 16 to 36 s each on 8 vCPUs (AMD EPYC).", "r²SCAN+rVV10 single point of a molecule in our DFT code, with a search for lower electronic states, 2 runs (3 to 13 atoms): 17 to 88 s each on 8 vCPUs (AMD EPYC, AMD EPYC 9755).", "r²SCAN+rVV10 search for saddles and their ends in our DFT code, with the learned potential PET-MAD choosing the steps (127 atoms): 221 s on 16 vCPUs (AMD EPYC).", "search for the lowest product with the learned potential PET-MAD and D3(BJ) (127 atoms): 509 s on 16 vCPUs (Intel Xeon).", "rev-vdW-DF2 single point in our DFT code, with a search for lower electronic states, 2 runs (114 to 124 atoms): 47 to 60 s each on 16 vCPUs (AMD EPYC).", "RPBE single point in our DFT code, with a search for lower electronic states, 2 runs (114 to 124 atoms): 37 to 60 s each on 16 vCPUs (AMD EPYC, Intel Xeon).", "HSE06-D3(BJ) single point in our DFT code, with a search for lower electronic states (124 atoms): 18 s on one H100.", "ωB97M-V single point in our DFT code, with a search for lower electronic states (124 atoms): 39 s on one H100.", "rev-vdW-DF2 single point of a molecule in our DFT code, with a search for lower electronic states, 2 runs (3 to 13 atoms): 13 to 60 s each on 8 vCPUs (AMD EPYC, Intel Xeon).", "RPBE single point of a molecule in our DFT code, with a search for lower electronic states, 2 runs (3 to 13 atoms): 7 to 18 s each on 8 vCPUs (AMD EPYC).", "HSE06-D3(BJ) single point of a molecule in our DFT code, with a search for lower electronic states, 2 runs (3 to 13 atoms): 12 to 37 s each on 8 vCPUs (AMD EPYC, Intel Xeon).", "ωB97M-V single point of a molecule in our DFT code, with a search for lower electronic states, 2 runs (3 to 13 atoms): 36 to 106 s each on 8 vCPUs (AMD EPYC).", "HSE06-D3(BJ) single point in our DFT code, with a search for lower electronic states (114 atoms): 17 s on one H200.", "ωB97M-V single point in our DFT code, with a search for lower electronic states (114 atoms): 24 s on one H200.", "rev-vdW-DF2 single points on 3 structures in our DFT code, with a search for lower electronic states (127 atoms): 204 s on 16 vCPUs (Intel Xeon).", "RPBE single points on 3 structures in our DFT code, with a search for lower electronic states (127 atoms): 110 s on 16 vCPUs (AMD EPYC).", "HSE06-D3(BJ) single points on 3 structures in our DFT code, with a search for lower electronic states (127 atoms): 61 s on one H100.", "ωB97M-V single points on 3 structures in our DFT code, with a search for lower electronic states (127 atoms): 73 s on one H100.", "r²SCAN+rVV10 force constants by finite differences in our DFT code, 4 runs (114 to 127 atoms): 889 to 1,214 s each on 16 vCPUs (AMD EPYC, Intel Xeon).", "r²SCAN+rVV10 force constants by finite differences in our DFT code, 2 runs (3 to 13 atoms): 42 to 141 s each on 8 vCPUs (AMD EPYC, Intel Xeon)."]}